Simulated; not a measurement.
{"formula": "Rb2ThCl8", "space_group": "C2/m", "property": "effective masses", "method": {"name": "r²SCAN+rVV10 without spin–orbit coupling or phonons, as the bare bands' conductivity masses, averaged over each edge's carriers at 300 K", "program": "The DFT code and BoltzTraP2 26.3.1"}, "notes": ["A carrier's mass is the harmonic mean over directions.", "The distance to the next band is the least at one k-point, among the states within 0.1 eV of the edge.", "A density-of-states mass gives the effective density of states at 300 K, and can lie under the conductivity mass where a band isn't parabolic.", "Values are capped at 50 mₑ. A heavier mass is only rough, and the interpolation's noise can make it far too light.", "In reality an actinide's 5f bands are much changed by spin–orbit coupling and by correlation, which are left out, so the figures for any edge that is made of them are only a rough guide.", "Coordinates of k are in the reciprocal axes of the conventional cell.", "The remaining notes are on the crystal's structure and ground state.", "The gap of a halide in r²SCAN+rVV10 is typically 25 to 35% too narrow, by our tests."], "caution": "Some of these results are doubtful; see the notes after them.", "structure": {"cell": {"a": 10.344, "b": 9.219, "c": 8.367, "beta": 112.86}, "sites": [["Rb", "4i", 0.2398, 0, 0.6218], ["Th", "2a", 0, 0, 0], ["Cl", "4i", 0.2634, 0, 1.0122], ["Cl", "4i", 0.4291, 0, 0.3733], ["Cl", "8j", 0.0706, 0.1938, 0.2618]], "relaxed_in": "r²SCAN+rVV10", "starting_structure": "a calculated one from the Alexandria database"}, "values": {"electron_mass_mₑ": 40, "electron_masses_by_direction_mₑ": {"at 3° from [101]": 16, "at 10° from [10−1]": "over 50", "along b": "over 50"}, "electron_density_of_states_mass_mₑ": 17, "effective_density_of_conduction_states_at_300_K_per_cm3": 1.7e+21, "conduction_bottom_at": "zone-boundary point k = (0, 0, 0.5)", "distance_to_the_next_conduction_band_eV": 1.55, "hole_mass_mₑ": 4.1, "hole_masses_by_direction_mₑ": {"along b": 3.2, "at 6° from the normal to the bc plane": 3.3, "at 6° from c": 9.5}, "hole_density_of_states_mass_mₑ": 3.7, "effective_density_of_valence_states_at_300_K_per_cm3": 1.8e+20, "valence_top_at": "zone-boundary point k = (0, 0, 0.5)", "distance_to_the_next_valence_band_eV": 0.16}, "ground_state": {"method": "r²SCAN+rVV10", "program": "dft", "energy_above_hull_meV_per_atom": 73, "magnetic_order": "none"}, "notes_on_the_results": {"notes": ["Electrons, whose edge lies at the zone-boundary point k = (0, 0, 0.5): 15.9 mₑ at 3° from [101], 100 at 10° from [10−1] and 370 along b, with a harmonic mean of 39.6. Their density-of-states mass, with all bands and valleys, is 16.6 mₑ. At the edge's own wavevector, the next band lies 1.63 eV higher. Among the states within 0.1 eV of the edge, that vertical distance falls to about 1.55 eV.", "The remaining notes are on the crystal's structure and ground state.", "The crystal's relaxation moved far from the starting structure."], "on_the_method": {"known_error": "We have no test on bands as narrow as its electrons' and holes', whose masses depend strongly on the functional, and whose real carriers often hop as small polarons."}}, "run_times": {"this_property": ["r²SCAN+rVV10 single point with band energies, 4 runs (11 atoms, 32 k-points): from 5 s (bands at 47 k-points) to 15 s (bands at 320 k-points) on 16 vCPUs, summing to 40 s.", "BoltzTraP2, band interpolation and Boltzmann transport (11 atoms, 4 bands, 240 irreducible k-points): 4 s on 4 vCPUs (Intel Xeon).", "Together these used 11 vCPU-minutes."]}}